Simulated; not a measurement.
{"material": "amorphous Sc₀.₅Si₀.₅O₁.₀₇N₀.₄₆ on 4H-SiC", "family": "amorphous insulators on GaN and silicon carbide", "design": {"channel": "4H-SiC", "host": "Sc", "guest": "Si", "share": 0.5, "nitrogen": 0.3}, "what": "one periodic stack of amorphous Sc₀.₅Si₀.₅O₁.₀₇N₀.₄₆ and 4H-SiC(0001), with two interfaces", "formula": "Sc22C120H24N24O53Si142", "method": "Quenched from the melt with the learned potential PET-MAD, and partly relaxed in r²SCAN with the channel's inner planes held. The barriers use this stack's line-up, HSE06 edges for the channel, and dielectric-dependent PBE0 edges for the vibrating glass. The channel is two mirrored halves, whose backs are capped with hydrogen and face each other across a gap.", "check_against_measurements": {"summary": "Barriers for holes were compared with 18 photoemission values from three groups, mostly of simple oxides on GaN. A change of insulator within one group's values was 0.63 eV off, against 1.03 eV for predicting no change, but among the metal oxides alone it was hardly better than predicting no change. Barriers for electrons failed the same check (1.6 eV off, no better than no change), and oxynitrides, the interface's own dipole and the other properties are unchecked.", "properties": {"barrier for holes": {"bar": "missed, with an error in a change of 0.63 eV, where 0.5 was allowed and predicting no change gives 1.03", "least_change_taken_as_resolved": "0.65 eV"}}, "failed": {"barrier for electrons": "an error in a change of 1.63 eV, against a bar of 0.50 and 1.60 for predicting no change"}}, "known_limit": "Against 12 measured cases on GaN and SiC, ten of this method's conduction edges were within about 0.8 eV, as often high as low. MgO's was about 3 eV too low, and that of an oxide of Al and Ti 1.5 eV too high. So a change in the barrier for electrons between insulators was no better than predicting none.", "caveats": ["By our own rule, a cell is partly crystallised if its cations' strongest Bragg peak is over half a perfect crystal's. Glassy ones have 0.15 to 0.4 of it, and some lie between.", "The hybrid's gaps of these glasses can miss those of real films by about 2 eV either way. Silica's is 9.9 eV against a measured 8.9 (Afanas'ev and Stesmans, 2000), and MgO's barriers on GaN are 2.3 eV for holes and 0.1 for electrons, against a measured 1.2 and 2.8 (Supardan and colleagues, 2019)."], "against_photoemission": "This very pair wasn't compared. In the check's SiO₂ on 4H-SiC, the insulator's conduction edge over the channel's valence edge is 0.13 eV above one group's measured value, and the barrier for holes is 0.88 eV above one group's measured value. Nitrogen moves the valence edge, and this design may miss by another amount.", "quench_ps": 13.8, "partly_crystallised": false, "strongest_bragg_peak_of_the_cations": 0.209, "barriers_ev": {"electrons": 0.734, "holes": 1.754}, "r2scan_gap_at_one_k_point_ev": 1.906, "largest_force_left_ev_angstrom": 0.091, "structure_from_learned_potential": {"lattice_angstrom": [[9.228, 5.328, 0.0], [-9.228, 5.328, 0.0], [0.0, 0.0, 45.897]], "sites_fractional": [["Si", 0.0025, 0.5048, 0.5986], ["Si", 0.171, 0.8399, 0.5989], ["Si", 0.9999, 0.0044, 0.5978], ["Si", 0.17, 0.337, 0.5997], ["Si", 0.3324, 0.6683, 0.5983], ["Si", 0.3367, 0.1715, 0.5978], ["Si", 0.5021, 0.5053, 0.5975], ["Si", 0.6641, 0.8374, 0.5969], ["Si", 0.4964, 0.0021, 0.5973], ["Si", 0.6665, 0.3376, 0.5953], ["Si", 0.8346, 0.669, 0.5975], ["Si", 0.8298, 0.1667, 0.5969], ["C", 0.167, 0.6707, 0.584], ["C", 0.3337, 0.0036, 0.5833], ["C", 0.1673, 0.1694, 0.5842], ["C", 0.3336, 0.5027, 0.5839], ["C", 0.4982, 0.8359, 0.5834], ["C", 0.5008, 0.338, 0.5828], ["C", 0.6695, 0.6725, 0.5843], ["C", 0.8331, 0.0025, 0.5833], ["C", 0.6651, 0.168, 0.5835], ["C", 0.8357, 0.5041, 0.5828], ["C", 0.0012, 0.8368, 0.585], ["C", 0.9999, 0.3347, 0.5853], ["Si", 0.1666, 0.6674, 0.5428], ["Si", 0.3333, 0.0002, 0.5424], ["Si", 0.1669, 0.1673, 0.5429], ["Si", 0.333, 0.5001, 0.5428], ["Si", 0.4991, 0.8335, 0.5424], ["Si", 0.4996, 0.334, 0.5422], ["Si", 0.6671, 0.6676, 0.5426], ["Si", 0.8335, 0.0005, 0.5422], ["Si", 0.6662, 0.1665, 0.5421], ["Si", 0.8343, 0.5012, 0.5421], ["Si", 0.0005, 0.8338, 0.5429], ["Si", 0.0002, 0.3336, 0.5431], ["C", 0.1667, 0.5, 0.5286], ["C", 0.3333, 0.8333, 0.5286], ["C", 0.1667, 1.0, 0.5286], ["C", 0.3333, 0.3333, 0.5286], ["C", 0.5, 0.6667, 0.5286], ["C", 0.5, 0.1667, 0.5286], ["C", 0.6667, 0.5, 0.5286], ["C", 0.8333, 0.8333, 0.5286], ["C", 0.6667, 1.0, 0.5286], ["C", 0.8333, 0.3333, 0.5286], ["C", 0.0, 0.6667, 0.5286], ["C", 0.0, 0.1667, 0.5286], ["Si", 0.1667, 0.5, 0.4874], ["Si", 0.3333, 0.8333, 0.4874], ["Si", 0.1667, 1.0, 0.4874], ["Si", 0.3333, 0.3333, 0.4874], ["Si", 0.5, 0.6667, 0.4874], ["Si", 0.5, 0.1667, 0.4874], ["Si", 0.6667, 0.5, 0.4874], ["Si", 0.8333, 0.8333, 0.4874], ["Si", 0.6667, 1.0, 0.4874], ["Si", 0.8333, 0.3333, 0.4874], ["Si", 0.0, 0.6667, 0.4874], ["Si", 0.0, 0.1667, 0.4874], ["C", 0.1667, 0.6667, 0.4736], ["C", 0.3333, 0.0, 0.4736], ["C", 0.1667, 0.1667, 0.4736], ["C", 0.3333, 0.5, 0.4736], ["C", 0.5, 0.8333, 0.4736], ["C", 0.5, 0.3333, 0.4736], ["C", 0.6667, 0.6667, 0.4736], ["C", 0.8333, 0.0, 0.4736], ["C", 0.6667, 0.1667, 0.4736], ["C", 0.8333, 0.5, 0.4736], ["C", 0.0, 0.8333, 0.4736], ["C", 0.0, 0.3333, 0.4736], ["Si", 0.1667, 0.6667, 0.4325], ["Si", 0.3333, 0.0, 0.4325], ["Si", 0.1667, 0.1667, 0.4325], ["Si", 0.3333, 0.5, 0.4325], ["Si", 0.5, 0.8333, 0.4325], ["Si", 0.5, 0.3333, 0.4325], ["Si", 0.6667, 0.6667, 0.4325], ["Si", 0.8333, 0.0, 0.4325], ["Si", 0.6667, 0.1667, 0.4325], ["Si", 0.8333, 0.5, 0.4325], ["Si", 0.0, 0.8333, 0.4325], ["Si", 0.0, 0.3333, 0.4325], ["C", 1.0, 0.5, 0.4189], ["C", 0.1667, 0.8333, 0.4189], ["C", 0.0, 0.0, 0.4189], ["C", 0.1667, 0.3333, 0.4189], ["C", 0.3333, 0.6667, 0.4189], ["C", 0.3333, 0.1667, 0.4189], ["C", 0.5, 0.5, 0.4189], ["C", 0.6667, 0.8333, 0.4189], ["C", 0.5, 1.0, 0.4189], ["C", 0.6667, 0.3333, 0.4189], ["C", 0.8333, 0.6667, 0.4189], ["C", 0.8333, 0.1667, 0.4189], ["Si", 1.0, 0.5, 0.3776], ["Si", 0.1667, 0.8333, 0.3776], ["Si", 0.0, 0.0, 0.3776], ["Si", 0.1667, 0.3333, 0.3776], ["Si", 0.3333, 0.6667, 0.3776], ["Si", 0.3333, 0.1667, 0.3776], ["Si", 0.5, 0.5, 0.3776], ["Si", 0.6667, 0.8333, 0.3776], ["Si", 0.5, 1.0, 0.3776], ["Si", 0.6667, 0.3333, 0.3776], ["Si", 0.8333, 0.6667, 0.3776], ["Si", 0.8333, 0.1667, 0.3776], ["C", 0.1667, 0.6667, 0.3639], ["C", 0.3333, 0.0, 0.3639], ["C", 0.1667, 0.1667, 0.3639], ["C", 0.3333, 0.5, 0.3639], ["C", 0.5, 0.8333, 0.3639], ["C", 0.5, 0.3333, 0.3639], ["C", 0.6667, 0.6667, 0.3639], ["C", 0.8333, 0.0, 0.3639], ["C", 0.6667, 0.1667, 0.3639], ["C", 0.8333, 0.5, 0.3639], ["C", 0.0, 0.8333, 0.3639], ["C", 0.0, 0.3333, 0.3639], ["H", 0.1667, 0.6667, 0.3406], ["H", 0.3333, 0.0, 0.3406], ["H", 0.1667, 0.1667, 0.3406], ["H", 0.3333, 0.5, 0.3406], ["H", 0.5, 0.8333, 0.3406], ["H", 0.5, 0.3333, 0.3406], ["H", 0.6667, 0.6667, 0.3406], ["H", 0.8333, 0.0, 0.3406], ["H", 0.6667, 0.1667, 0.3406], ["H", 0.8333, 0.5, 0.3406], ["H", 0.0, 0.8333, 0.3406], ["H", 0.0, 0.3333, 0.3406], ["Si", 0.996, 0.5003, 0.0018], ["Si", 0.1628, 0.8269, 0.0006], ["Si", 0.9986, 0.0017, 0.999], ["Si", 0.161, 0.3307, 0.9978], ["Si", 0.3286, 0.665, 0.9998], ["Si", 0.331, 0.1688, 0.0008], ["Si", 0.4956, 0.5015, 0.9996], ["Si", 0.6687, 0.8329, 0.999], ["Si", 0.4989, 0.0008, 0.9991], ["Si", 0.6666, 0.3349, 0.0001], ["Si", 0.8299, 0.6653, 0.0035], ["Si", 0.8307, 0.1671, 0.0], ["C", 0.165, 0.6658, 0.0152], ["C", 0.3302, 0.9985, 0.0125], ["C", 0.164, 0.167, 0.0131], ["C", 0.3269, 0.4973, 0.0134], ["C", 0.5001, 0.8337, 0.0122], ["C", 0.4989, 0.3341, 0.0132], ["C", 0.6633, 0.6661, 0.0147], ["C", 0.8322, 0.001, 0.0135], ["C", 0.6638, 0.1663, 0.0134], ["C", 0.8295, 0.4989, 0.0152], ["C", 0.9999, 0.8344, 0.0137], ["C", 0.9976, 0.3322, 0.0133], ["Si", 0.1667, 0.6666, 0.0555], ["Si", 0.3328, 0.9996, 0.0546], ["Si", 0.166, 0.1671, 0.0546], ["Si", 0.3317, 0.4992, 0.0544], ["Si", 0.5005, 0.8335, 0.0542], ["Si", 0.4999, 0.3337, 0.0547], ["Si", 0.6655, 0.6666, 0.0552], ["Si", 0.8331, 0.0001, 0.0546], ["Si", 0.6662, 0.1663, 0.0547], ["Si", 0.8324, 0.4995, 0.0557], ["Si", 0.0005, 0.8341, 0.0551], ["Si", 0.0003, 0.333, 0.0546], ["C", 0.1667, 0.5, 0.0685], ["C", 0.3333, 0.8333, 0.0685], ["C", 0.1667, 1.0, 0.0685], ["C", 0.3333, 0.3333, 0.0685], ["C", 0.5, 0.6667, 0.0685], ["C", 0.5, 0.1667, 0.0685], ["C", 0.6667, 0.5, 0.0685], ["C", 0.8333, 0.8333, 0.0685], ["C", 0.6667, 1.0, 0.0685], ["C", 0.8333, 0.3333, 0.0685], ["C", 0.0, 0.6667, 0.0685], ["C", 0.0, 0.1667, 0.0685], ["Si", 0.1667, 0.5, 0.1097], ["Si", 0.3333, 0.8333, 0.1097], ["Si", 0.1667, 1.0, 0.1097], ["Si", 0.3333, 0.3333, 0.1097], ["Si", 0.5, 0.6667, 0.1097], ["Si", 0.5, 0.1667, 0.1097], ["Si", 0.6667, 0.5, 0.1097], ["Si", 0.8333, 0.8333, 0.1097], ["Si", 0.6667, 1.0, 0.1097], ["Si", 0.8333, 0.3333, 0.1097], ["Si", 0.0, 0.6667, 0.1097], ["Si", 0.0, 0.1667, 0.1097], ["C", 0.1667, 0.6667, 0.1235], ["C", 0.3333, 0.0, 0.1235], ["C", 0.1667, 0.1667, 0.1235], ["C", 0.3333, 0.5, 0.1235], ["C", 0.5, 0.8333, 0.1235], ["C", 0.5, 0.3333, 0.1235], ["C", 0.6667, 0.6667, 0.1235], ["C", 0.8333, 0.0, 0.1235], ["C", 0.6667, 0.1667, 0.1235], ["C", 0.8333, 0.5, 0.1235], ["C", 0.0, 0.8333, 0.1235], ["C", 0.0, 0.3333, 0.1235], ["Si", 0.1667, 0.6667, 0.1646], ["Si", 0.3333, 0.0, 0.1646], ["Si", 0.1667, 0.1667, 0.1646], ["Si", 0.3333, 0.5, 0.1646], ["Si", 0.5, 0.8333, 0.1646], ["Si", 0.5, 0.3333, 0.1646], ["Si", 0.6667, 0.6667, 0.1646], ["Si", 0.8333, 0.0, 0.1646], ["Si", 0.6667, 0.1667, 0.1646], ["Si", 0.8333, 0.5, 0.1646], ["Si", 0.0, 0.8333, 0.1646], ["Si", 0.0, 0.3333, 0.1646], ["C", 1.0, 0.5, 0.1782], ["C", 0.1667, 0.8333, 0.1782], ["C", 0.0, 0.0, 0.1782], ["C", 0.1667, 0.3333, 0.1782], ["C", 0.3333, 0.6667, 0.1782], ["C", 0.3333, 0.1667, 0.1782], ["C", 0.5, 0.5, 0.1782], ["C", 0.6667, 0.8333, 0.1782], ["C", 0.5, 1.0, 0.1782], ["C", 0.6667, 0.3333, 0.1782], ["C", 0.8333, 0.6667, 0.1782], ["C", 0.8333, 0.1667, 0.1782], ["Si", 1.0, 0.5, 0.2194], ["Si", 0.1667, 0.8333, 0.2194], ["Si", 0.0, 0.0, 0.2194], ["Si", 0.1667, 0.3333, 0.2194], ["Si", 0.3333, 0.6667, 0.2194], ["Si", 0.3333, 0.1667, 0.2194], ["Si", 0.5, 0.5, 0.2194], ["Si", 0.6667, 0.8333, 0.2194], ["Si", 0.5, 1.0, 0.2194], ["Si", 0.6667, 0.3333, 0.2194], ["Si", 0.8333, 0.6667, 0.2194], ["Si", 0.8333, 0.1667, 0.2194], ["C", 0.1667, 0.6667, 0.2332], ["C", 0.3333, 0.0, 0.2332], ["C", 0.1667, 0.1667, 0.2332], ["C", 0.3333, 0.5, 0.2332], ["C", 0.5, 0.8333, 0.2332], ["C", 0.5, 0.3333, 0.2332], ["C", 0.6667, 0.6667, 0.2332], ["C", 0.8333, 0.0, 0.2332], ["C", 0.6667, 0.1667, 0.2332], ["C", 0.8333, 0.5, 0.2332], ["C", 0.0, 0.8333, 0.2332], ["C", 0.0, 0.3333, 0.2332], ["H", 0.1667, 0.6667, 0.2565], ["H", 0.3333, 0.0, 0.2565], ["H", 0.1667, 0.1667, 0.2565], ["H", 0.3333, 0.5, 0.2565], ["H", 0.5, 0.8333, 0.2565], ["H", 0.5, 0.3333, 0.2565], ["H", 0.6667, 0.6667, 0.2565], ["H", 0.8333, 0.0, 0.2565], ["H", 0.6667, 0.1667, 0.2565], ["H", 0.8333, 0.5, 0.2565], ["H", 0.0, 0.8333, 0.2565], ["H", 0.0, 0.3333, 0.2565], ["O", 0.8039, 0.1364, 0.6338], ["Si", 0.8239, 0.3529, 0.7002], ["O", 0.2163, 0.9301, 0.8337], ["Sc", 0.0265, 0.8917, 0.6662], ["N", 0.5384, 0.2526, 0.8588], ["N", 0.1152, 0.6104, 0.9139], ["Si", 0.83, 0.4965, 0.6439], ["Sc", 0.3296, 0.0512, 0.8708], ["N", 0.3897, 0.333, 0.7024], ["Sc", 0.0196, 0.5285, 0.7622], ["Si", 0.4856, 0.4742, 0.7264], ["N", 0.9824, 0.9899, 0.9614], ["Sc", 0.9577, 0.1456, 0.9344], ["Sc", 0.8448, 0.9092, 0.81], ["N", 0.9973, 0.5181, 0.9654], ["O", 0.2438, 0.0783, 0.7374], ["O", 0.6004, 0.1359, 0.8111], ["Sc", 0.4923, 0.6778, 0.9418], ["Si", 0.0087, 0.8957, 0.8963], ["Si", 0.9608, 0.7944, 0.7733], ["N", 0.2158, 0.5292, 0.7496], ["O", 0.1168, 0.1101, 0.6871], ["O", 0.2471, 0.4377, 0.8043], ["Sc", 0.344, 0.3457, 0.9393], ["O", 0.7402, 0.0567, 0.9109], ["Sc", 0.0772, 0.7092, 0.8413], ["O", 0.1821, 0.9649, 0.9068], ["N", 0.0233, 0.7256, 0.7491], ["O", 0.6549, 0.8563, 0.6326], ["Si", 0.8415, 0.8253, 0.9516], ["O", 0.2941, 0.1813, 0.7969], ["Si", 0.3289, 0.6301, 0.7226], ["O", 0.0224, 0.326, 0.8948], ["Sc", 0.0122, 0.1827, 0.6585], ["O", 0.8327, 0.6758, 0.9671], ["O", 0.8367, 0.6518, 0.6344], ["O", 0.1087, 0.5894, 0.8058], ["O", 0.9219, 0.4729, 0.723], ["O", 0.1473, 0.3051, 0.9614], ["O", 0.8099, 0.799, 0.767], ["O", 0.9945, 0.3193, 0.8307], ["O", 0.0495, 0.7372, 0.687], ["O", 0.8522, 0.8064, 0.6976], ["O", 0.4894, 0.982, 0.8629], ["O", 0.8219, 0.4387, 0.7899], ["Si", 0.7918, 0.5323, 0.8134], ["Si", 0.2439, 0.4078, 0.7677], ["Sc", 0.8831, 0.3888, 0.8728], ["N", 0.1134, 0.2235, 0.7609], ["Si", 0.9263, 0.1515, 0.7588], ["N", 0.481, 0.5045, 0.963], ["Si", 0.5935, 0.1375, 0.8457], ["O", 0.8272, 0.171, 0.9638], ["Sc", 0.1816, 0.6762, 0.6589], ["O", 0.3283, 0.1713, 0.9643], ["N", 0.9909, 0.5115, 0.6363], ["O", 0.7607, 0.1864, 0.8561], ["O", 0.9903, 0.0418, 0.8961], ["O", 0.9165, 0.2976, 0.7636], ["O", 0.5103, 0.5091, 0.6325], ["N", 0.4997, 0.008, 0.6364], ["Sc", 0.6687, 0.1701, 0.9357], ["Si", 0.1423, 0.4794, 0.8248], ["O", 0.9856, 0.0026, 0.634], ["O", 0.6701, 0.9849, 0.6815], ["Si", 0.6454, 0.9921, 0.6464], ["O", 0.6851, 0.2065, 0.7133], ["N", 0.2853, 0.7258, 0.7018], ["O", 0.4967, 0.0173, 0.9628], ["O", 0.4726, 0.1475, 0.9127], ["Sc", 0.6259, 0.9115, 0.8797], ["O", 0.6865, 0.3564, 0.6308], ["Si", 0.3465, 0.0228, 0.6498], ["O", 0.6314, 0.5011, 0.8156], ["Si", 0.7598, 0.106, 0.7061], ["N", 0.4872, 0.6357, 0.7201], ["N", 0.1637, 0.5611, 0.8586], ["O", 0.3243, 0.6685, 0.6334], ["Si", 0.1589, 0.5052, 0.8937], ["N", 0.498, 0.4156, 0.9034], ["O", 0.6856, 0.3435, 0.9643], ["Sc", 0.2073, 0.8472, 0.7166], ["N", 0.0727, 0.9632, 0.787], ["O", 0.7898, 0.4563, 0.679], ["O", 0.6619, 0.5439, 0.7292], ["O", 0.8792, 0.7841, 0.9193], ["N", 0.7435, 0.3627, 0.9067], ["Si", 0.453, 0.5283, 0.8861], ["N", 0.3149, 0.6667, 0.9625], ["Sc", 0.3137, 0.0061, 0.942], ["Si", 0.276, 0.1511, 0.7029], ["O", 0.7613, 0.9357, 0.849], ["O", 0.5449, 0.7032, 0.896], ["O", 0.8981, 0.2551, 0.6885], ["O", 0.4206, 0.5013, 0.8526], ["O", 0.3008, 0.4898, 0.9063], ["O", 0.3982, 0.4162, 0.7593], ["Sc", 0.8683, 0.6338, 0.7131], ["N", 0.1909, 0.8642, 0.6368], ["O", 0.2665, 0.1712, 0.8497], ["O", 0.9922, 0.7977, 0.869], ["O", 0.0223, 0.0485, 0.8329], ["N", 0.6844, 0.8207, 0.9615], ["Sc", 0.4346, 0.3563, 0.8282], ["N", 0.1734, 0.3291, 0.637], ["O", 0.17, 0.811, 0.9634], ["N", 0.3527, 0.1719, 0.6348], ["O", 0.8439, 0.071, 0.7901], ["N", 0.3106, 0.0251, 0.6867], ["N", 0.8167, 0.0386, 0.7321], ["Sc", 0.8102, 0.246, 0.8022], ["Si", 0.5719, 0.3124, 0.8945], ["Sc", 0.713, 0.797, 0.7261], ["O", 0.8643, 0.5201, 0.8444], ["Sc", 0.8437, 0.519, 0.9392], ["O", 0.9108, 0.7093, 0.8069], ["Si", 0.1552, 0.6417, 0.9494], ["Sc", 0.9419, 0.1351, 0.8606], ["Si", 0.1732, 0.0522, 0.8214], ["Si", 0.1854, 0.1151, 0.7672], ["Sc", 0.3651, 0.3532, 0.6552]]}, "structure_after_r2scan": {"lattice_angstrom": [[9.228, 5.328, 0.0], [-9.228, 5.328, 0.0], [0.0, 0.0, 45.897]], "sites_fractional": [["Si", 0.0023, 0.5024, 0.5981], ["Si", 0.1709, 0.8376, 0.5985], ["Si", 0.9994, 0.0006, 0.5976], ["Si", 0.1695, 0.3339, 0.5993], ["Si", 0.3326, 0.666, 0.5977], ["Si", 0.3368, 0.1689, 0.5973], ["Si", 0.5013, 0.5021, 0.5972], ["Si", 0.6639, 0.8348, 0.5965], ["Si", 0.4973, 1.0, 0.5968], ["Si", 0.6667, 0.3351, 0.5951], ["Si", 0.8333, 0.6656, 0.5974], ["Si", 0.8297, 0.1642, 0.5965], ["C", 0.1671, 0.6686, 0.5838], ["C", 0.334, 0.0014, 0.583], ["C", 0.1671, 0.1665, 0.5841], ["C", 0.3335, 0.5004, 0.5837], ["C", 0.4983, 0.8337, 0.5831], ["C", 0.501, 0.3357, 0.5827], ["C", 0.6688, 0.6699, 0.5844], ["C", 0.8333, 0.0002, 0.5832], ["C", 0.6655, 0.1663, 0.5833], ["C", 0.8351, 0.5017, 0.5825], ["C", 0.0004, 0.8336, 0.585], ["C", 0.9996, 0.3325, 0.5852], ["Si", 0.1666, 0.6671, 0.5427], ["Si", 0.3334, 0.9999, 0.5422], ["Si", 0.1668, 0.1668, 0.5428], ["Si", 0.3329, 0.4996, 0.5427], ["Si", 0.4991, 0.8331, 0.5423], ["Si", 0.4997, 0.3336, 0.5421], ["Si", 0.667, 0.6672, 0.5426], ["Si", 0.8337, 0.0001, 0.5422], ["Si", 0.6663, 0.1663, 0.542], ["Si", 0.8341, 0.5007, 0.542], ["Si", 0.0002, 0.8332, 0.5429], ["Si", 0.0001, 0.3331, 0.543], ["C", 0.1667, 0.5, 0.5286], ["C", 0.3333, 0.8333, 0.5286], ["C", 0.1667, 1.0, 0.5286], ["C", 0.3333, 0.3333, 0.5286], ["C", 0.5, 0.6667, 0.5286], ["C", 0.5, 0.1667, 0.5286], ["C", 0.6667, 0.5, 0.5286], ["C", 0.8333, 0.8333, 0.5286], ["C", 0.6667, 1.0, 0.5286], ["C", 0.8333, 0.3333, 0.5286], ["C", 0.0, 0.6667, 0.5286], ["C", 0.0, 0.1667, 0.5286], ["Si", 0.1667, 0.5, 0.4874], ["Si", 0.3333, 0.8333, 0.4874], ["Si", 0.1667, 1.0, 0.4874], ["Si", 0.3333, 0.3333, 0.4874], ["Si", 0.5, 0.6667, 0.4874], ["Si", 0.5, 0.1667, 0.4874], ["Si", 0.6667, 0.5, 0.4874], ["Si", 0.8333, 0.8333, 0.4874], ["Si", 0.6667, 1.0, 0.4874], ["Si", 0.8333, 0.3333, 0.4874], ["Si", 0.0, 0.6667, 0.4874], ["Si", 0.0, 0.1667, 0.4874], ["C", 0.1667, 0.6667, 0.4736], ["C", 0.3333, 0.0, 0.4736], ["C", 0.1667, 0.1667, 0.4736], ["C", 0.3333, 0.5, 0.4736], ["C", 0.5, 0.8333, 0.4736], ["C", 0.5, 0.3333, 0.4736], ["C", 0.6667, 0.6667, 0.4736], ["C", 0.8333, 0.0, 0.4736], ["C", 0.6667, 0.1667, 0.4736], ["C", 0.8333, 0.5, 0.4736], ["C", 0.0, 0.8333, 0.4736], ["C", 0.0, 0.3333, 0.4736], ["Si", 0.1667, 0.6667, 0.4325], ["Si", 0.3333, 0.0, 0.4325], ["Si", 0.1667, 0.1667, 0.4325], ["Si", 0.3333, 0.5, 0.4325], ["Si", 0.5, 0.8333, 0.4325], ["Si", 0.5, 0.3333, 0.4325], ["Si", 0.6667, 0.6667, 0.4325], ["Si", 0.8333, 0.0, 0.4325], ["Si", 0.6667, 0.1667, 0.4325], ["Si", 0.8333, 0.5, 0.4325], ["Si", 0.0, 0.8333, 0.4325], ["Si", 0.0, 0.3333, 0.4325], ["C", 1.0, 0.5, 0.4189], ["C", 0.1667, 0.8333, 0.4189], ["C", 0.0, 0.0, 0.4189], ["C", 0.1667, 0.3333, 0.4189], ["C", 0.3333, 0.6667, 0.4189], ["C", 0.3333, 0.1667, 0.4189], ["C", 0.5, 0.5, 0.4189], ["C", 0.6667, 0.8333, 0.4189], ["C", 0.5, 1.0, 0.4189], ["C", 0.6667, 0.3333, 0.4189], ["C", 0.8333, 0.6667, 0.4189], ["C", 0.8333, 0.1667, 0.4189], ["Si", 1.0, 0.5, 0.3776], ["Si", 0.1667, 0.8333, 0.3776], ["Si", 0.0, 0.0, 0.3776], ["Si", 0.1667, 0.3333, 0.3776], ["Si", 0.3333, 0.6667, 0.3776], ["Si", 0.3333, 0.1667, 0.3776], ["Si", 0.5, 0.5, 0.3776], ["Si", 0.6667, 0.8333, 0.3776], ["Si", 0.5, 1.0, 0.3776], ["Si", 0.6667, 0.3333, 0.3776], ["Si", 0.8333, 0.6667, 0.3776], ["Si", 0.8333, 0.1667, 0.3776], ["C", 0.1667, 0.6667, 0.3639], ["C", 0.3333, 0.0, 0.3639], ["C", 0.1667, 0.1667, 0.3639], ["C", 0.3333, 0.5, 0.3639], ["C", 0.5, 0.8333, 0.3639], ["C", 0.5, 0.3333, 0.3639], ["C", 0.6667, 0.6667, 0.3639], ["C", 0.8333, 0.0, 0.3639], ["C", 0.6667, 0.1667, 0.3639], ["C", 0.8333, 0.5, 0.3639], ["C", 0.0, 0.8333, 0.3639], ["C", 0.0, 0.3333, 0.3639], ["H", 0.1667, 0.6667, 0.3406], ["H", 0.3333, 0.0, 0.3406], ["H", 0.1667, 0.1667, 0.3406], ["H", 0.3333, 0.5, 0.3406], ["H", 0.5, 0.8333, 0.3406], ["H", 0.5, 0.3333, 0.3406], ["H", 0.6667, 0.6667, 0.3406], ["H", 0.8333, 0.0, 0.3406], ["H", 0.6667, 0.1667, 0.3406], ["H", 0.8333, 0.5, 0.3406], ["H", 0.0, 0.8333, 0.3406], ["H", 0.0, 0.3333, 0.3406], ["Si", 0.9979, 0.4998, 0.0006], ["Si", 0.1641, 0.8259, 0.0004], ["Si", 0.9996, 0.0006, 0.9988], ["Si", 0.1632, 0.3296, 0.9977], ["Si", 0.3303, 0.6641, 0.9997], ["Si", 0.3325, 0.1676, 0.0006], ["Si", 0.497, 0.5001, 0.9994], ["Si", 0.6703, 0.832, 0.9987], ["Si", 0.5009, 0.9994, 0.9991], ["Si", 0.6672, 0.3328, 0.0003], ["Si", 0.8309, 0.6648, 0.0032], ["Si", 0.833, 0.1664, 0.0], ["C", 0.1657, 0.6647, 0.0148], ["C", 0.3317, 0.9977, 0.0123], ["C", 0.1657, 0.166, 0.013], ["C", 0.3287, 0.4966, 0.0132], ["C", 0.5014, 0.8326, 0.0121], ["C", 0.4999, 0.3328, 0.0132], ["C", 0.6646, 0.6651, 0.0145], ["C", 0.8335, 0.0004, 0.0134], ["C", 0.6656, 0.1652, 0.0134], ["C", 0.8312, 0.4984, 0.0146], ["C", 0.001, 0.8335, 0.0135], ["C", 0.9995, 0.3323, 0.0129], ["Si", 0.1665, 0.6661, 0.0553], ["Si", 0.3329, 0.9993, 0.0546], ["Si", 0.166, 0.1668, 0.0545], ["Si", 0.3317, 0.4988, 0.0544], ["Si", 0.5009, 0.8333, 0.0542], ["Si", 0.5001, 0.3336, 0.0547], ["Si", 0.6655, 0.6662, 0.0551], ["Si", 0.8332, 0.9999, 0.0546], ["Si", 0.6664, 0.166, 0.0548], ["Si", 0.8327, 0.4994, 0.0554], ["Si", 0.0007, 0.8339, 0.0549], ["Si", 0.0007, 0.3332, 0.0545], ["C", 0.1667, 0.5, 0.0685], ["C", 0.3333, 0.8333, 0.0685], ["C", 0.1667, 1.0, 0.0685], ["C", 0.3333, 0.3333, 0.0685], ["C", 0.5, 0.6667, 0.0685], ["C", 0.5, 0.1667, 0.0685], ["C", 0.6667, 0.5, 0.0685], ["C", 0.8333, 0.8333, 0.0685], ["C", 0.6667, 1.0, 0.0685], ["C", 0.8333, 0.3333, 0.0685], ["C", 0.0, 0.6667, 0.0685], ["C", 0.0, 0.1667, 0.0685], ["Si", 0.1667, 0.5, 0.1097], ["Si", 0.3333, 0.8333, 0.1097], ["Si", 0.1667, 1.0, 0.1097], ["Si", 0.3333, 0.3333, 0.1097], ["Si", 0.5, 0.6667, 0.1097], ["Si", 0.5, 0.1667, 0.1097], ["Si", 0.6667, 0.5, 0.1097], ["Si", 0.8333, 0.8333, 0.1097], ["Si", 0.6667, 1.0, 0.1097], ["Si", 0.8333, 0.3333, 0.1097], ["Si", 0.0, 0.6667, 0.1097], ["Si", 0.0, 0.1667, 0.1097], ["C", 0.1667, 0.6667, 0.1235], ["C", 0.3333, 0.0, 0.1235], ["C", 0.1667, 0.1667, 0.1235], ["C", 0.3333, 0.5, 0.1235], ["C", 0.5, 0.8333, 0.1235], ["C", 0.5, 0.3333, 0.1235], ["C", 0.6667, 0.6667, 0.1235], ["C", 0.8333, 0.0, 0.1235], ["C", 0.6667, 0.1667, 0.1235], ["C", 0.8333, 0.5, 0.1235], ["C", 0.0, 0.8333, 0.1235], ["C", 0.0, 0.3333, 0.1235], ["Si", 0.1667, 0.6667, 0.1646], ["Si", 0.3333, 0.0, 0.1646], ["Si", 0.1667, 0.1667, 0.1646], ["Si", 0.3333, 0.5, 0.1646], ["Si", 0.5, 0.8333, 0.1646], ["Si", 0.5, 0.3333, 0.1646], ["Si", 0.6667, 0.6667, 0.1646], ["Si", 0.8333, 0.0, 0.1646], ["Si", 0.6667, 0.1667, 0.1646], ["Si", 0.8333, 0.5, 0.1646], ["Si", 0.0, 0.8333, 0.1646], ["Si", 0.0, 0.3333, 0.1646], ["C", 1.0, 0.5, 0.1782], ["C", 0.1667, 0.8333, 0.1782], ["C", 0.0, 0.0, 0.1782], ["C", 0.1667, 0.3333, 0.1782], ["C", 0.3333, 0.6667, 0.1782], ["C", 0.3333, 0.1667, 0.1782], ["C", 0.5, 0.5, 0.1782], ["C", 0.6667, 0.8333, 0.1782], ["C", 0.5, 1.0, 0.1782], ["C", 0.6667, 0.3333, 0.1782], ["C", 0.8333, 0.6667, 0.1782], ["C", 0.8333, 0.1667, 0.1782], ["Si", 1.0, 0.5, 0.2194], ["Si", 0.1667, 0.8333, 0.2194], ["Si", 0.0, 0.0, 0.2194], ["Si", 0.1667, 0.3333, 0.2194], ["Si", 0.3333, 0.6667, 0.2194], ["Si", 0.3333, 0.1667, 0.2194], ["Si", 0.5, 0.5, 0.2194], ["Si", 0.6667, 0.8333, 0.2194], ["Si", 0.5, 1.0, 0.2194], ["Si", 0.6667, 0.3333, 0.2194], ["Si", 0.8333, 0.6667, 0.2194], ["Si", 0.8333, 0.1667, 0.2194], ["C", 0.1667, 0.6667, 0.2332], ["C", 0.3333, 0.0, 0.2332], ["C", 0.1667, 0.1667, 0.2332], ["C", 0.3333, 0.5, 0.2332], ["C", 0.5, 0.8333, 0.2332], ["C", 0.5, 0.3333, 0.2332], ["C", 0.6667, 0.6667, 0.2332], ["C", 0.8333, 0.0, 0.2332], ["C", 0.6667, 0.1667, 0.2332], ["C", 0.8333, 0.5, 0.2332], ["C", 0.0, 0.8333, 0.2332], ["C", 0.0, 0.3333, 0.2332], ["H", 0.1667, 0.6667, 0.2565], ["H", 0.3333, 0.0, 0.2565], ["H", 0.1667, 0.1667, 0.2565], ["H", 0.3333, 0.5, 0.2565], ["H", 0.5, 0.8333, 0.2565], ["H", 0.5, 0.3333, 0.2565], ["H", 0.6667, 0.6667, 0.2565], ["H", 0.8333, 0.0, 0.2565], ["H", 0.6667, 0.1667, 0.2565], ["H", 0.8333, 0.5, 0.2565], ["H", 0.0, 0.8333, 0.2565], ["H", 0.0, 0.3333, 0.2565], ["O", 0.805, 0.1339, 0.6336], ["Si", 0.826, 0.3474, 0.7004], ["O", 0.229, 0.9242, 0.8333], ["Sc", 0.0401, 0.895, 0.6665], ["N", 0.5469, 0.2457, 0.8589], ["N", 0.1418, 0.6224, 0.9126], ["Si", 0.8303, 0.4922, 0.6438], ["Sc", 0.3378, 0.0423, 0.8713], ["N", 0.3979, 0.3285, 0.7023], ["Sc", 0.0262, 0.5208, 0.7621], ["Si", 0.4928, 0.469, 0.7264], ["N", 0.9847, 0.9889, 0.9611], ["Sc", 0.9657, 0.1464, 0.9347], ["Sc", 0.8557, 0.9033, 0.8103], ["N", 0.0001, 0.5193, 0.9637], ["O", 0.2506, 0.0725, 0.7373], ["O", 0.6086, 0.1279, 0.8114], ["Sc", 0.4935, 0.675, 0.9414], ["Si", 0.0173, 0.8963, 0.8964], ["Si", 0.9712, 0.7885, 0.7735], ["N", 0.2202, 0.5184, 0.7489], ["O", 0.1248, 0.114, 0.687], ["O", 0.2558, 0.4339, 0.8038], ["Sc", 0.3492, 0.342, 0.9393], ["O", 0.751, 0.0561, 0.9109], ["Sc", 0.0892, 0.7049, 0.8415], ["O", 0.1894, 0.9639, 0.9073], ["N", 0.0329, 0.7202, 0.7488], ["O", 0.6548, 0.8542, 0.6322], ["Si", 0.8434, 0.8253, 0.9511], ["O", 0.3044, 0.1758, 0.797], ["Si", 0.3347, 0.6238, 0.7226], ["O", 0.0365, 0.3291, 0.8948], ["Sc", 0.0117, 0.1767, 0.658], ["O", 0.8341, 0.6759, 0.9666], ["O", 0.8337, 0.645, 0.6342], ["O", 0.1188, 0.586, 0.8056], ["O", 0.9239, 0.466, 0.7234], ["O", 0.1523, 0.3045, 0.9611], ["O", 0.8217, 0.7954, 0.7672], ["O", 0.0058, 0.3157, 0.8304], ["O", 0.0554, 0.733, 0.6868], ["O", 0.8628, 0.8057, 0.6984], ["O", 0.5016, 0.9765, 0.8634], ["O", 0.8331, 0.432, 0.7907], ["Si", 0.8037, 0.5268, 0.814], ["Si", 0.2512, 0.4001, 0.7676], ["Sc", 0.8943, 0.3855, 0.8735], ["N", 0.1209, 0.2158, 0.7608], ["Si", 0.9335, 0.1444, 0.7587], ["N", 0.4848, 0.5031, 0.9626], ["Si", 0.6037, 0.1318, 0.846], ["O", 0.8326, 0.1707, 0.9638], ["Sc", 0.1822, 0.6719, 0.6582], ["O", 0.3313, 0.1694, 0.964], ["N", 0.992, 0.5104, 0.6357], ["O", 0.7728, 0.1857, 0.8558], ["O", 0.0032, 0.0448, 0.8959], ["O", 0.9241, 0.2904, 0.7638], ["O", 0.5056, 0.5012, 0.6323], ["N", 0.501, 0.0047, 0.6361], ["Sc", 0.6745, 0.164, 0.9362], ["Si", 0.1527, 0.4759, 0.8244], ["O", 0.9877, 0.9979, 0.634], ["O", 0.675, 0.9829, 0.6812], ["Si", 0.647, 0.9897, 0.6463], ["O", 0.6872, 0.1998, 0.7135], ["N", 0.2881, 0.7175, 0.7019], ["O", 0.501, 0.0136, 0.9627], ["O", 0.4792, 0.142, 0.9127], ["Sc", 0.6398, 0.9085, 0.88], ["O", 0.6877, 0.3519, 0.6306], ["Si", 0.3484, 0.0192, 0.6491], ["O", 0.6423, 0.4934, 0.8156], ["Si", 0.7644, 0.101, 0.7063], ["N", 0.493, 0.6298, 0.7198], ["N", 0.1763, 0.5581, 0.8579], ["O", 0.3241, 0.6654, 0.6328], ["Si", 0.1739, 0.5074, 0.8933], ["N", 0.5059, 0.409, 0.9034], ["O", 0.6845, 0.3377, 0.9644], ["Sc", 0.2131, 0.8413, 0.7165], ["N", 0.0847, 0.9569, 0.7872], ["O", 0.794, 0.4519, 0.6791], ["O", 0.6697, 0.5417, 0.7289], ["O", 0.8816, 0.7876, 0.9185], ["N", 0.7512, 0.3577, 0.9067], ["Si", 0.466, 0.5246, 0.8861], ["N", 0.3187, 0.6662, 0.9625], ["Sc", 0.3205, 0.0042, 0.9423], ["Si", 0.2808, 0.1477, 0.703], ["O", 0.7742, 0.9361, 0.8489], ["O", 0.5576, 0.6996, 0.896], ["O", 0.9021, 0.251, 0.6889], ["O", 0.4334, 0.4957, 0.8525], ["O", 0.3138, 0.4882, 0.906], ["O", 0.4057, 0.4099, 0.759], ["Sc", 0.8763, 0.6304, 0.7128], ["N", 0.1923, 0.8608, 0.6363], ["O", 0.2763, 0.1631, 0.85], ["O", 0.0044, 0.8006, 0.8688], ["O", 0.0339, 0.0453, 0.8326], ["N", 0.6856, 0.8193, 0.961], ["Sc", 0.4471, 0.3481, 0.8288], ["N", 0.1723, 0.324, 0.6366], ["O", 0.1737, 0.8107, 0.9631], ["N", 0.3522, 0.1677, 0.6344], ["O", 0.8518, 0.0626, 0.79], ["N", 0.306, 0.0173, 0.6859], ["N", 0.8223, 0.0329, 0.7319], ["Sc", 0.8191, 0.238, 0.8027], ["Si", 0.5792, 0.3058, 0.8945], ["Sc", 0.7207, 0.7902, 0.7265], ["O", 0.8769, 0.5179, 0.8451], ["Sc", 0.833, 0.5097, 0.9406], ["O", 0.9221, 0.7031, 0.807], ["Si", 0.1609, 0.6433, 0.9487], ["Sc", 0.9568, 0.1346, 0.8601], ["Si", 0.184, 0.0458, 0.8215], ["Si", 0.1947, 0.1095, 0.7676], ["Sc", 0.3635, 0.348, 0.6553]]}, "definitions": "The barrier for holes is the channel's valence edge less the insulator's, and that for electrons is the insulator's conduction edge less the channel's. By our own rule, the glass's valence edge passes over one filled level for every 20 anions, which in oxides usually puts it 0.2 to 0.7 eV under the highest, and with nitrogen can put it further. Its conduction edge passes over up to as many empty levels that are spread over fewer than ten atoms.", "run_times": ["r²SCAN and HSE06 on the channel's crystal (8 atoms): 8 s on 16 vCPUs (Intel Xeon).", "melt, quench and vibrations of the glass with PET-MAD, 6 runs (116 atoms): 2,148 to 4,333 s each on 4 vCPUs (AMD EPYC).", "r²SCAN relaxation of the glass in the DFT code, 6 runs (116 atoms): 137 to 401 s each on 16 vCPUs (AMD EPYC, Intel Xeon).", "levels of the glass in the DFT code, once with HSE06 and twice with dielectric-dependent PBE0, 6 runs (116 atoms): 233 to 393 s each on 16 vCPUs (AMD EPYC, Intel Xeon).", "melt and quench of the insulator on the channel with PET-MAD, 10 runs (289 atoms): 1,191 to 6,418 s each on 16 vCPUs (AMD EPYC, Intel Xeon).", "r²SCAN relaxation of the stack in the DFT code, 10 runs (385 atoms): 207 to 431 s each on 16 vCPUs (Intel Xeon)."]}